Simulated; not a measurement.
{"material": "amorphous Si₆₅P₂₇Mg₈ oxide", "family": "silicate glasses and oxynitrides", "design": {"base": "Si", "second": "P", "second_percent": 27, "third": "Mg", "third_percent": 8, "fourth": null, "fourth_percent": 0, "nitrogen": 0}, "nominal_atomic_percent": {"Mg": 2.62, "O": 67.27, "P": 8.84, "Si": 21.28}, "method": "One cell of this glass, which learned potentials quenched from the melt and DFT then relaxed. One cell's values scatter about the glass's. Springs kept the hot anions from pairing. So fast a quench leaves more disorder than a real glass has, and the composition may really crystallise or unmix. VASP then calculated the cells in r²SCAN+rVV10 at one k-point, without spin. A cell counts as relaxed if no force is over 0.15 eV/Å. A learned potential proposes how the ions follow a strain or a field, and directions in which it slides are pinned. That can leave one cell's modulus a fifth too high. The moduli are Voigt's averages, an upper bound. Neighbours are counted within 1.32 times the cation's usual distance to its three nearest anions, and their means are over the cations. The mean bond length averages each kind of bond's median. The formation energy is from the elements' crystals and molecules, whose runs had their own cutoff and k-meshes, with no correction. The electrons' responses are plain r²SCAN's. The spectrum is of independent electrons on a finer mesh, with the empty bands raised by HSE06's shift. Tauc's line is fitted where α is 30,000 to 200,000 per cm, and no gap is given where it ends well below the cells' lowest transitions. The index is at 633 nm, from ε∞ in a finite field, with that spectrum's dispersion.", "check_against_measurements": {"summary": "Against measurements on dense films and bulk glasses of oxides and oxynitrides, this method's mean error, and its root-mean-square error in a change, were: density 1% low and 5% (45 cases); Young's modulus 18% low and 21% (29 cases); index 1% high and 3% (34 cases); dielectric constant κ 3% low and 37% (76 cases); Tauc gap 13% low and 23% (31 cases, and 1 with no value). Over amorphous materials of all sorts, they were 1% high and 2% for 50 bond lengths, and 1% high and 13% for 53 coordination numbers. No formation energy or thermal conductivity was compared.", "properties": {"density": {"bar": "met", "least_change_taken_as_resolved": "12%"}, "Young's modulus": {"bar": "missed, with an error in a change of 21% (23% among films), against a bar of 11% and 64% for predicting no change", "least_change_taken_as_resolved": "26%"}, "refractive index": {"bar": "missed, with an error in a change of 4.1% among films, against a bar of 3.5% and 19% for predicting no change", "least_change_taken_as_resolved": "7%"}, "dielectric constant κ": {"bar": "missed, with an error in a change of 37% (45% among films), against a bar of 15% and 90% for predicting no change", "least_change_taken_as_resolved": "57%"}, "Tauc gap": {"bar": "missed, with an error in a change of 23%, against a bar of 9% and 39% for predicting no change", "least_change_taken_as_resolved": "26%"}, "mean bond length": {"bar": "missed, with an error in a change of 2.7% among films, against a bar of 2% and 22% for predicting no change", "least_change_taken_as_resolved": "4%"}, "mean coordination number": {"bar": "missed, with an error in a change of 13% (15% among films), against a bar of 10% and 69% for predicting no change", "least_change_taken_as_resolved": "17%"}}}, "atoms_in_the_cell": {"Mg": 3, "O": 65, "P": 8, "Si": 21}, "density_g_per_cm3": 2.456, "youngs_modulus_gpa": 69.084, "mean_coordination": 4.0, "mean_bond_length_angstrom": 1.631, "formation_energy_ev_per_atom": -2.78, "bulk_modulus_gpa": 39.385, "shear_modulus_gpa": 28.603, "failures": [], "structure_from_the_learned_potential": {"cubic_cell_side_angstrom": 10.955, "positions_angstrom": {"Mg": [[7.888, 0.134, 7.229], [8.633, 2.932, 7.248], [6.135, 3.892, 4.09]], "O": [[8.112, 8.345, 10.41], [6.538, 8.522, 8.203], [2.649, 1.966, 0.817], [3.93, 10.641, 0.88], [4.651, 1.126, 4.606], [5.576, 1.031, 10.204], [5.946, 0.627, 6.758], [5.8, 9.415, 10.586], [5.251, 5.982, 1.723], [1.036, 7.683, 2.902], [5.085, 5.523, 4.209], [1.398, 3.259, 2.742], [7.791, 1.344, 0.489], [9.637, 1.159, 7.493], [6.331, 8.895, 5.56], [2.764, 8.986, 7.418], [5.951, 2.905, 5.731], [1.309, 10.717, 0.7], [1.526, 9.111, 9.53], [9.343, 10.92, 2.164], [9.638, 9.127, 4.218], [5.068, 5.422, 8.498], [10.423, 3.969, 4.202], [10.929, 2.436, 9.14], [3.458, 7.078, 3.089], [2.609, 6.272, 7.708], [1.701, 5.536, 4.128], [2.623, 0.427, 2.96], [7.606, 2.27, 8.816], [5.64, 3.37, 2.305], [7.62, 10.689, 9.245], [3.727, 1.986, 6.639], [4.394, 2.997, 8.822], [3.076, 4.892, 9.853], [10.613, 0.031, 9.496], [2.273, 7.723, 5.163], [9.893, 7.172, 6.09], [0.406, 9.3, 6.167], [8.738, 9.49, 6.69], [10.243, 1.997, 0.681], [7.42, 6.62, 6.614], [8.83, 8.337, 1.854], [3.724, 7.879, 9.514], [0.976, 3.865, 0.229], [3.839, 4.589, 6.303], [1.843, 3.796, 7.824], [7.259, 9.889, 3.309], [9.133, 6.565, 8.631], [10.423, 9.047, 0.13], [4.614, 9.751, 3.652], [2.668, 10.366, 5.293], [3.305, 4.416, 1.468], [9.565, 4.311, 10.24], [8.803, 2.343, 5.294], [1.816, 3.205, 5.312], [1.239, 0.806, 7.663], [5.366, 4.347, 10.736], [0.586, 5.765, 9.291], [5.934, 7.674, 3.244], [8.892, 2.469, 2.798], [9.765, 6.68, 0.191], [7.997, 4.412, 4.033], [3.671, 10.392, 9.238], [4.875, 7.146, 6.597], [9.266, 4.663, 6.924]], "P": [[10.913, 1.08, 8.313], [2.988, 8.999, 8.946], [8.99, 3.301, 4.155], [5.146, 1.674, 6.026], [9.275, 8.107, 0.414], [1.994, 7.034, 3.786], [4.498, 4.305, 9.45], [4.931, 6.513, 3.127]], "Si": [[8.952, 6.193, 7.004], [1.944, 5.17, 8.688], [1.087, 3.993, 4.128], [4.119, 5.893, 7.219], [1.97, 9.124, 6.012], [10.634, 3.127, 10.566], [7.165, 1.253, 9.923], [2.612, 0.46, 1.358], [2.816, 3.35, 6.592], [6.034, 9.114, 4.005], [9.848, 8.79, 5.83], [6.355, 7.8, 6.759], [2.092, 3.397, 1.3], [3.616, 10.919, 4.138], [9.99, 5.789, 9.733], [4.927, 4.379, 1.362], [4.749, 10.643, 10.464], [8.813, 9.618, 2.959], [0.568, 10.043, 10.421], [9.004, 1.441, 1.553], [7.007, 9.208, 9.559]]}}, "structure_relaxed_by_dft": {"cubic_cell_side_angstrom": 10.967, "positions_angstrom": {"Mg": [[7.901, 0.155, 7.236], [8.655, 2.944, 7.264], [6.146, 3.879, 4.08]], "O": [[8.131, 8.371, 10.423], [6.543, 8.535, 8.211], [2.634, 1.97, 0.81], [3.928, 10.66, 0.867], [4.641, 1.129, 4.626], [5.59, 1.03, 10.218], [5.95, 0.64, 6.767], [5.811, 9.424, 10.601], [5.237, 6.001, 1.729], [1.035, 7.706, 2.931], [5.073, 5.49, 4.2], [1.407, 3.277, 2.747], [7.808, 1.349, 0.489], [9.66, 1.174, 7.519], [6.334, 8.922, 5.565], [2.763, 8.995, 7.426], [5.94, 2.912, 5.727], [1.304, 10.719, 0.709], [1.55, 9.13, 9.54], [9.351, 10.912, 2.144], [9.645, 9.138, 4.222], [5.072, 5.433, 8.495], [10.427, 3.93, 4.22], [10.957, 2.43, 9.173], [3.444, 7.057, 3.118], [2.606, 6.285, 7.715], [1.665, 5.548, 4.145], [2.632, 0.438, 2.959], [7.621, 2.27, 8.819], [5.668, 3.385, 2.28], [7.63, 10.704, 9.254], [3.736, 1.997, 6.657], [4.431, 3.003, 8.843], [3.083, 4.892, 9.851], [10.637, 0.029, 9.502], [2.272, 7.718, 5.183], [9.902, 7.191, 6.096], [0.404, 9.314, 6.176], [8.748, 9.516, 6.701], [10.257, 2.013, 0.703], [7.43, 6.64, 6.614], [8.862, 8.331, 1.846], [3.743, 7.887, 9.504], [0.976, 3.883, 0.233], [3.832, 4.599, 6.312], [1.839, 3.804, 7.83], [7.265, 9.867, 3.286], [9.143, 6.582, 8.634], [10.443, 9.036, 0.106], [4.622, 9.772, 3.647], [2.673, 10.362, 5.292], [3.316, 4.414, 1.452], [9.572, 4.309, 10.242], [8.788, 2.339, 5.322], [1.818, 3.208, 5.317], [1.249, 0.824, 7.679], [5.372, 4.395, 10.733], [0.581, 5.765, 9.301], [5.91, 7.66, 3.287], [8.895, 2.428, 2.834], [9.766, 6.68, 0.183], [8.007, 4.393, 4.033], [3.695, 10.395, 9.232], [4.884, 7.157, 6.592], [9.28, 4.678, 6.933]], "P": [[10.936, 1.088, 8.333], [3.003, 9.008, 8.948], [8.991, 3.281, 4.174], [5.146, 1.682, 6.037], [9.292, 8.11, 0.404], [1.983, 7.038, 3.807], [4.509, 4.32, 9.451], [4.915, 6.503, 3.143]], "Si": [[8.961, 6.21, 7.006], [1.942, 5.179, 8.696], [1.077, 3.995, 4.137], [4.118, 5.911, 7.218], [1.967, 9.129, 6.022], [10.648, 3.133, 10.589], [7.177, 1.257, 9.934], [2.609, 0.463, 1.355], [2.813, 3.354, 6.6], [6.034, 9.119, 4.005], [9.855, 8.811, 5.835], [6.363, 7.82, 6.762], [2.092, 3.405, 1.301], [3.616, 10.929, 4.141], [9.992, 5.79, 9.734], [4.938, 4.396, 1.349], [4.76, 10.654, 10.469], [8.827, 9.612, 2.951], [0.575, 10.045, 10.432], [9.016, 1.435, 1.561], [7.016, 9.22, 9.567]]}}, "run_times": ["melt and quench on the learned potential PET-MAD-S 1.6 (with VASP's single points, to correct its pressure), 6 runs (97 to 102 atoms): 6,211 to 7,775 s each on 4 vCPUs (AMD EPYC, Intel Xeon).", "r²SCAN+rVV10 relaxation in VASP, 6 runs (97 to 102 atoms): 186 to 697 s each on 16 vCPUs (AMD EPYC, Intel Xeon).", "r²SCAN response to a field in VASP, 4 runs (97 to 102 atoms): 1,165 to 2,266 s each on 16 vCPUs (AMD EPYC).", "r²SCAN response to a field in VASP (again, by damped steps, as the Born charges had missed their sum rule), 4 runs (97 to 102 atoms): 2,013 to 3,456 s each on 16 vCPUs (AMD EPYC).", "r²SCAN+rVV10 force constants in VASP, 4 runs (97 to 102 atoms): 545 to 1,335 s each on 16 vCPUs (AMD EPYC).", "r²SCAN+rVV10 elastic constants in VASP, 6 runs (97 to 102 atoms): 609 to 1,405 s each on 16 vCPUs (AMD EPYC, Intel Xeon).", "HSE06 levels in VASP, 4 runs (97 to 102 atoms): 115 to 172 s each on 16 vCPUs (AMD EPYC, Intel Xeon).", "r²SCAN optical spectrum in VASP, 4 runs (97 to 102 atoms): 496 to 571 s each on 16 vCPUs (AMD EPYC, Intel Xeon)."]}